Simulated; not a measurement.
{"formula": "La2HgO2S2", "space_group": "P4_2/nmc", "property": "effective masses", "method": {"name": "r²SCAN without spin–orbit coupling or phonons, as the bare bands' conductivity masses, averaged over each edge's carriers at 300 K", "program": "The DFT code and BoltzTraP2 26.3.1", "known_error": "In our tests against HSE06 with spin–orbit coupling, r²SCAN's mean masses were 8% off for the electrons of 12 semiconductors and 13% off for the holes of nine, which were mostly too light."}, "notes": ["A carrier's mass is the harmonic mean over directions.", "The distance to the next band is the least at one k-point, among the states within 0.1 eV of the edge.", "Spin–orbit coupling on its heavy atoms can change the masses markedly.", "The remaining notes are on the crystal's structure and ground state.", "The gap in r²SCAN is typically 20 to 30% too narrow, by our tests."], "values": {"electron_mass_mₑ": 0.43, "electron_masses_by_direction_mₑ": {"in the ab plane": 0.39, "along c": 0.53}, "electron_density_of_states_mass_mₑ": 0.4, "effective_density_of_conduction_states_at_300_K_per_cm3": 6.3e+18, "conduction_bottom_at": "Γ", "distance_to_the_next_conduction_band_eV": 0.17, "hole_mass_mₑ": 0.99, "hole_masses_by_direction_mₑ": {"in the ab plane": 0.82, "along c": 1.8}, "hole_density_of_states_mass_mₑ": 1.7, "effective_density_of_valence_states_at_300_K_per_cm3": 5.8e+19, "valence_top_at": "Γ", "distance_to_the_next_valence_band_eV": 0.0}, "structure": {"origin_choice": 2, "cell": {"a": 4.024, "c": 17.957}, "sites": [["La", "4d", 0.25, 0.25, 0.0696], ["Hg", "2a", 0.75, 0.25, 0.75], ["O", "4c", 0.75, 0.25, 0.5015], ["S", "4d", 0.25, 0.25, 0.3413]], "relaxed_in": "r²SCAN", "starting_structure": "a calculated one, made by putting other elements into a structure from the Materials Project or the Crystallography Open Database and relaxing it with the learned potential PET-OMat"}, "ground_state": {"method": "r²SCAN", "program": "dft", "energy_above_hull_meV_per_atom": 22, "magnetic_order": "none"}, "notes_on_the_results": {"notes": ["Two bands meet at the valence top, to within 5 meV."]}, "run_times": {"this_property": ["r²SCAN single point with band energies (14 atoms, 32 k-points, bands at 33 k-points): 23 s on 4 vCPUs (Intel Xeon).", "r²SCAN single point with band energies, 5 runs (14 atoms, 32 k-points): from 10 s (bands at 69 k-points) to 43 s (bands at 320 k-points) on 16 vCPUs, summing to 1.9 min.", "BoltzTraP2, band interpolation and Boltzmann transport (14 atoms, 7 bands, 262 irreducible k-points): 8 s on 4 vCPUs (AMD EPYC).", "Together these used 32 vCPU-minutes."]}}